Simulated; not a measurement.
{"material": "amorphous Y₄₅Si₃₃Al₂₂ oxide", "family": "silicate, aluminate and oxynitride glasses", "design": {"Al": 22, "Mg": 0, "Sr": 0, "La": 0, "Y": 45, "Sc": 0, "Ta": 0, "Ti": 0, "nitrogen": 0}, "nominal_atomic_percent": {"Y": 16.89, "Si": 12.38, "Al": 8.26, "O": 62.48}, "method": "A learned potential (a NEP fitted to r²SCAN) cooled 16 melts of about 398 atoms from 3620 K at 7 K/ps in LAMMPS. Anions were kept from pairing in the melts, and any percentage of N in the name is of the anions. The densities and neighbours are the potential's, at 300 K, over the 16 that stayed amorphous. The mean coordination counts the anions around a cation, which lie within 2.4 Å of Al, 2.1 Å of Si and 3 Å of Y. The neighbours are counted in the same way. The rest are means over small cells, which the potential quenched faster. r²SCAN in the DFT code relaxed the atoms without spin, in a cell whose volume the potential had set, and HSE06 was run on the result. A gap lies between a cell's highest filled and lowest empty levels at Γ, so tail and defect states count. The formation energy is from the elements' crystals and O₂ and N₂ molecules, with no correction. The quench is many orders of magnitude faster than any real melt's, and the glass has no hydrogen or pores, so a deposited film may be denser or lighter. This composition may crystallise or unmix when it is really melted.", "check_against_measurements": {"summary": "This method's density was compared with 56 measurements on bulk silicate, aluminate and oxynitride glasses, of which 23 were new after the potential's last refit. It was 4% low on average and 11% low at worst, in the only glass with Ta, and a change between two glasses was off by 3.7% (root mean square). Only one glass had Ti, and every one with nitrogen also had Mg, Sr, Sc, Y or La. The number density is the same quantity over the known mean mass, so it has the same errors. No deposited film was compared, and nor was any gap, formation energy or coordination number.", "properties": {"density": {"bar": "met", "least_change_taken_as_resolved": "8%"}, "number density": {"bar": "met", "least_change_taken_as_resolved": "8%"}}}, "density_g_per_cm3": {"mean": 3.86, "standard_error": 0.011}, "atoms_per_nm3": {"mean": 75.708, "standard_error": 0.214}, "mean_coordination": {"mean": 5.278, "standard_error": 0.014}, "formation_energy_ev_per_atom": {"mean": -3.365, "standard_error": 0.01}, "r2scan_gap_ev": {"mean": 4.424, "standard_error": 0.045}, "hse06_gap_ev": {"mean": 5.479, "standard_error": 0.042}, "each_glass_density_g_per_cm3": [3.845, 3.934, 3.884, 3.847, 3.895, 3.906, 3.806, 3.88, 3.959, 3.826, 3.854, 3.814, 3.821, 3.815, 3.858, 3.823], "neighbours": {"Al": {"O": {"number": 4.295, "distance_angstrom": 1.805}}, "Si": {"O": {"number": 4.011, "distance_angstrom": 1.637}}, "Y": {"O": {"number": 6.689, "distance_angstrom": 2.376}}}, "small_cells": {"asked": 6, "relaxed": 6, "with_hse06": 6, "whose_relaxation_ended_early": 0, "with_crystalline_order": 0}, "run_times": ["a learned potential's quench at 7 K/ps in LAMMPS, 4 melts to a run, 4 runs (397 to 400 atoms): 3,165 to 3,551 s each on 4 vCPUs (AMD EPYC).", "a learned potential's quench of 6 small cells in LAMMPS (80 atoms): 205 s on 4 vCPUs (AMD EPYC).", "r²SCAN relaxation, 6 runs (80 atoms): 21 to 64 s each on 16 vCPUs (AMD EPYC).", "r²SCAN single point, 6 runs (80 atoms): 6 to 15 s each on 16 vCPUs (AMD EPYC, Intel Xeon).", "HSE06 single point, 6 runs (80 atoms): 12 to 57 s each on 16 vCPUs (AMD EPYC, Intel Xeon)."]}